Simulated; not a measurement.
{"formula": "Fr2KSmF6", "space_group": "Fm-3m", "property": "refractive index and optical absorption", "method": {"name": "r²SCAN by independent particles, moved to HSE06's gap, without excitons, local fields, phonons or spin–orbit coupling", "program": "our DFT code", "known_error": "We have no test with 4f electrons held in the core, and in our tests on 54 other crystals with direct gaps over 1.2 eV, it missed the refractive index measured below the gap by 3% on average."}, "notes": ["The 4f electrons of Sm are held in the core, so every transition from or to them is missing, and the real crystal can absorb light below these onsets.", "The onsets rest on HSE06's gap, which is too narrow in such halides, and leave out excitons, which lower a real edge and so take back part of that error. In our tests on five, that gap lay from 1.5 eV under the measured edge of absorption to 0.3 above it.", "The remaining notes are on the crystal's structure and ground state.", "Nearly all the compounds of Fr from which the hull is built are copies of like elements' compounds, so a missing competing phase is likelier than usual.", "Sm is calculated as trivalent, with its 4f electrons held in the core, so their moment and levels are left out. Its PAW file is pslibrary's, regenerated with an added f projector that was set by agreement with VASP.", "Sm's empty 4f level may really lie below the conduction band, and narrow the gap.", "The gap in r²SCAN is usually too narrow, unless a real 4f level lies inside it.", "The ground state's values with spin–orbit coupling are our DFT code's without it, plus the changes that VASP finds in r²SCAN, since our DFT code can't add it with our PAW files that hold 4f electrons in the core."], "caution": "Some of these results are doubtful; see the notes after them.", "structure": {"cell": {"a": 9.615}, "sites": [["Fr", "8c", 0.25, 0.25, 0.25], ["K", "4a", 0, 0, 0], ["Sm", "4b", 0.5, 0.5, 0.5], ["F", "24e", 0.2675, 0, 0]], "relaxed_in": "r²SCAN", "starting_structure": "a guess, made by putting other elements into another crystal's structure, with its cell estimated from like compounds, by learned potentials and a fit to DFT's volumes"}, "values": {"refractive_index_at_long_wavelengths": 1.51, "electronic_permittivity": 2.28, "refractive_index_at_589_nm": 1.52, "abbe_number": 83, "onset_of_direct_absorption_at_1_per_μm_eV": 8.24, "onset_above_band_gap_eV": 0.07, "onset_of_direct_absorption_at_10_per_μm_eV": 9.16, "direct_absorption_at_589_nm_per_μm": 0, "efficiency_of_an_ideal_solar_cell_0.5_μm_thick_by_direct_absorption_percent": 0.0}, "ground_state": {"method": "r²SCAN", "program": "our DFT code", "energy_above_hull_meV_per_atom": 0, "magnetic_order_without_4f_moments": "none"}, "notes_on_the_results": {"notes": ["Every transition is moved up by 1.20 eV, which makes the least direct gap 8.18 eV, as in HSE06. That is also its band gap, to within 0.02 eV.", "The transition across r²SCAN's least direct gap, at Γ, is allowed: its Kane energy 2|p|²/m is 2.56 eV, as a mean over polarisations. That is summed over the 3 transitions within about 0.03 eV of the lowest.", "Up to 15 eV, the mean ε₂, smoothed by 0.1 eV, has peaks of 4.0 at 10.5 eV and 4.9 at 14.5 eV.", "Spin–orbit coupling, which is left out, narrows the least direct gap by an estimated 0.09 eV, and may move the onsets by as much."]}, "run_times": {"this_property": ["Our DFT code, HSE06 single point with band energies (10 atoms, 3×3×3 k-mesh, bands at 4 k-points): 74 s on 16 vCPUs (AMD EPYC).", "Our DFT code, r²SCAN single point with independent-particle optics, 2 runs (10 atoms, 4×4×4 k-mesh): 7 s (1 k-point for the optics, 35 empty bands) and 90 s (54 empty bands, k·p interpolation between the k-points) on 4 vCPUs (Intel Xeon).", "Together these used 26 vCPU-minutes."]}}